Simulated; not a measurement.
{"formula": "MgCrF5", "space_group": "Immm", "property": "magnetic ground state among collinear orders", "method": {"name": "r²SCAN+U (U = 1 eV on Cr)", "program": "dft", "known_error": "On oxides and halides with a U in our tests, it told rightly whether a magnet has a net moment or is an antiferromagnet in 158 of 184, missed measured ordered moments by 0.3 μB on average, and gave an order to 10 of 11 that really have none. Its competing phases and elements may have used any of our builds. Put on one zero, their energies agreed within 0.13 meV per atom in nine of ten, but about one magnetic run in fifty ended in another state."}, "notes": ["The moments are spins alone, and a site's is that within a sphere whose radius is about 0.4 of its atom's shortest bond.", "In our tests on five chlorides and bromides, the gap in r²SCAN with a U was up to 1.5 eV too narrow. We have tested no fluoride, whose gap may be several eV too narrow."], "caution": "Some of these results are doubtful; see the notes after them.", "structure": {"cell": {"a": 3.699, "b": 6.268, "c": 7.553}, "sites": [["Mg", "2a", 0, 0, 0], ["Cr", "2c", 0.5, 0.5, 0], ["F", "2d", 0.5, 0, 0.5], ["F", "4h", 0, 0.3061, 0.5], ["F", "4i", 0, 0, 0.2491]], "relaxed_in": "r²SCAN+U (U = 1 eV on Cr)", "starting_structure": "a calculated one from the Alexandria database"}, "values": {"magnetic_order": "antiferromagnetic", "kind_of_order_is_decided_in_this_method": true, "net_moment_μB_per_formula_unit": 0.0, "site_moments_μB": {"Cr": [2.35, -2.35]}, "list_of_orders": [{"order": "the ground state's order (spins opposed in all of the Cr–Cr pairs at 3.71 Å, half at 5.24 Å and all at 6.26 Å)", "energy_meV_per_magnetic_atom": -27}, {"order": "spins opposed in all of the Cr–Cr pairs at 3.71 Å, half at 5.24 Å and none at 6.26 Å", "energy_meV_per_magnetic_atom": -27}, {"order": "spins opposed in half of the Cr–Cr pairs at 3.71 Å, 1/4 at 5.24 Å and none at 6.26 Å", "energy_meV_per_magnetic_atom": -13.6}, {"order": "spins opposed in half of the Cr–Cr pairs at 3.71 Å, 3/4 at 5.24 Å and none at 6.26 Å", "energy_meV_per_magnetic_atom": -13.5}, {"order": "parallel spins", "energy_meV_per_magnetic_atom": 0}]}, "ground_state": {"method": "r²SCAN+U", "program": "dft", "energy_above_hull_meV_per_atom": 86}, "notes_on_the_results": {"notes": ["By their coarse meshes of k-points, the list's energies can be several meV off.", "Another structure of this formula, one built by analogy with a form of BaCrF₅, in space group P2_12_12_1, lies 42 meV per atom below the crystal.", "Spins are opposed in all of the Cr–Cr pairs at 3.70 Å and in half at 5.24 Å. The spins form alternating (110) layers, 3.2 Å apart. The pairs that F bridges at over 140° are Cr–F–Cr at 3.70 Å (180°), all opposed.", "This is the lowest state found from eight collinear starts. The list's distances and energies, per Cr, are from rougher runs with fewer k-points, on the structure relaxed from parallel spins. With the two compared states relaxed and with the full k-points, this state lies 28 meV per Cr below parallel spins. The list leaves out further states, from −0.1 up."]}}